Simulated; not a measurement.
{"formula": "LaCoNi2", "space_group": "R3m", "property": "electric field gradients and quadrupole couplings", "method": {"name": "r²SCAN", "program": "our DFT code", "known_error": "In our tests on 74 crystals, none a known magnet or with a U, 83 quadrupole couplings lay typically 10% from the measured ones, but small ones can be far off, and in four salts with nearly degenerate d orbitals Fe's Mössbauer splittings were mostly 1.6 to 3 times too large."}, "notes": ["The gradients are for atoms at rest. Vzz is the tensor's principal value of largest size. A coupling is the size of eQVzz/h, for the isotope's tabulated quadrupole moment Q (Stone, IAEA, INDC(NDS)-0833, 2021). A site's number counts its element's sites in the structure's order.", "The gradients are those of the magnetic state, whose order, uneven filling of the orbitals or slight distortion can give a site a gradient or an asymmetry that the structure's symmetry forbids. Where it makes a site's atoms differ, the largest is given. An NQR line leaves out the hyperfine field of that order, which would split it.", "The remaining notes are on the crystal's structure and ground state.", "r²SCAN puts the magnetic metals Cr, Fe and Co too low in energy beside many of their compounds, so one that has been made can seem unstable, most of all where that element is among its competing phases.", "r²SCAN can give a metal moments that are too large, or that the real one lacks, and can choose the wrong order."], "caution": "Some of these results are doubtful; see the notes after them.", "structure": {"cell": {"a": 4.084, "c": 14.601}, "sites": [["La", "3a", 0, 0, 0], ["Co", "3a", 0, 0, 0.1842], ["Ni", "3a", 0, 0, 0.5055], ["Ni", "3a", 0, 0, 0.8112]], "relaxed_in": "r²SCAN", "starting_structure": "a calculated one from the Alexandria database"}, "values": {"sites": {"La": {"Vzz_1e21_V_per_m2": -11.8, "asymmetry": 0.0, "isotope": "139La", "quadrupole_coupling_size_MHz": 59.0, "highest_NQR_line_MHz": 12.6}, "Co": {"Vzz_1e21_V_per_m2": 8.32, "asymmetry": 0.0, "Vzz_axis": "along c", "isotope": "59Co", "quadrupole_coupling_size_MHz": 84.5, "highest_NQR_line_MHz": 18.1}, "Ni1": {"Vzz_1e21_V_per_m2": 2.33, "asymmetry": 0.0, "isotope": "61Ni", "quadrupole_coupling_size_MHz": 9.14, "highest_NQR_line_MHz": 4.57}, "Ni2": {"Vzz_1e21_V_per_m2": 6.29, "asymmetry": 0.0, "isotope": "61Ni", "quadrupole_coupling_size_MHz": 24.6, "highest_NQR_line_MHz": 12.3}}}, "ground_state": {"method": "r²SCAN", "program": "our DFT code", "energy_above_hull_meV_per_atom": 96, "magnetic_order": "ferromagnetic", "kind_of_order_is_decided_in_this_method": false}, "notes_on_the_results": {"notes": ["By Löwdin's projections, Co's d orbitals hold 7.76 electrons, and dxy + dx²−y² − (dxz + dyz)/2 − dz² is −0.06, with z along the axis of Vzz. These counts move charge from anions to cations, so they compare only between sites with like neighbours, and to about 0.03 electron. A positive imbalance makes Vzz more positive, but uneven p orbitals, which aren't counted, often outweigh it.", "The gradient at Ni1 and Ni2 is less sure than the known error says. In our repeats of gradients over 0.3 × 10²¹ V/m² that passed our other checks, our DFT code's and VASP's sizes differed by over a quarter at 17 of 48 sites of Ni and 12 of 44 of Ir, against 4% of all others.", "At La, Ni1 and Ni2, a coarser mesh of k-points may change the gradient by up to a quarter, or by 0.04 × 10²¹ V/m² where it is small.", "The remaining notes are on the crystal's structure and ground state.", "The magnetic order is undecided, since the lowest states are too close to rank with confidence."]}, "run_times": {"this_property": ["Our DFT code, r²SCAN single point with electric field gradients, 2 runs (4 atoms, spin-polarised): 81 s (5,600 k-points) and 4.1 min (15,680 k-points) on 16 vCPUs (Intel Xeon).", "Our DFT code, r²SCAN single point (4 atoms, 4,000 k-points, spin-polarised): 95 s on 16 vCPUs (Intel Xeon).", "Together these used 1.9 vCPU-hours."]}}